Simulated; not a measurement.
{"formula": "ZnGaAl", "space_group": "I4mm", "property": "orbital make-up of the electronic states", "method": {"name": "r²SCAN, with Löwdin's projections of the states", "program": "our DFT code", "known_error": "In our tests on 61 crystals, our DFT code and VASP agreed within 0.05 eV on a centre and 1 point on a share nine times in ten, but another choice of orbitals often changes a share by 10 to 60% of itself, and typically moves a centre by 0.1 eV, or by 0.3 for an early metal's d and 0.7 for a metal's p."}, "notes": ["Our DFT code projects the states on free atoms' orbitals, made orthogonal by Löwdin's method, and our own script averages over energy, so counts and shares are approximate.", "A shell's centre is the mean energy of the middle 80% of its filled states, over all its element's atoms, and its marks are the means around their 10% and 90% points. Its count includes its share of the bonds, so a formally empty shell has one too.", "In our tests against measurement (in arXiv:1505.05245 and arXiv:2007.11150), r²SCAN put the d states of Zn and Cd 1.6 to 3.2 eV too high.", "Energies are from the Fermi level, and states are counted down to −17 eV. A shell may have gaps between its marks, so its centre is a mean and needn't be a level. Weight in a distant band can pull a mark far out, and the centre too.", "Densities of states are of both spins, and are converged to about 5%, except beside narrow peaks and in dips. Those at the Fermi level are averaged over about 0.1 eV, so beside a steep edge they take in its tail.", "The rest of the states lies in shells that aren't named, such as most elements' outer s, or in no orbital, as between the atoms. Most metals' empty p shells aren't projected on, so their neighbours' counts and shares take in part of that weight."], "values": {"filled_shells": {"Zn 3d": {"electrons_per_atom": 9.9, "centre_eV": -7.93, "lower_mark_eV": -8.3, "upper_mark_eV": -7.5}, "Ga 4s": {"electrons_per_atom": 1.3, "centre_eV": -5.86, "lower_mark_eV": -10.6, "upper_mark_eV": -1.1}, "Ga 4p": {"electrons_per_atom": 2.3, "centre_eV": -4.47, "lower_mark_eV": -9.3, "upper_mark_eV": -0.9}, "Al 3p": {"electrons_per_atom": 2.3, "centre_eV": -4.68, "lower_mark_eV": -9.3, "upper_mark_eV": -0.9}}, "states_at_the_fermi_level_per_eV_per_atom": 0.33, "mean_states_per_eV_per_atom_in_ranges_from_the_fermi_level": {"−1.5 to 0 eV": 0.31, "−0.3 to 0 eV": 0.32, "0 to 0.3 eV": 0.34, "0 to 1.5 eV": 0.35}, "shares_at_the_fermi_level_percent": {"Ga 4p": 28, "Al 3p": 26, "Ga 4s": 12, "Zn 3d": 1, "the rest": 33}, "states_at_the_fermi_level_per_eV_per_atom_of_its_element": {"Zn 3d": 0.013, "Ga 4s": 0.12, "Ga 4p": 0.28, "Al 3p": 0.26}}, "structure": {"cell": {"a": 2.845, "c": 11.762}, "sites": [["Zn", "2a", 0, 0, 0], ["Ga", "2a", 0, 0, 0.332], ["Al", "2a", 0, 0, 0.6595]], "relaxed_in": "r²SCAN", "starting_structure": "a calculated one from the Alexandria database"}, "ground_state": {"method": "r²SCAN", "program": "our DFT code", "energy_above_hull_meV_per_atom": 81, "magnetic_order": "none"}, "notes_on_the_results": {"notes": ["Within 1.5 eV of the Fermi level the density of states, per eV and atom and averaged over about 0.1 eV, is highest (0.38) at +1.45 eV. Within 1.5 eV of the Fermi level it is lowest (0.29) at −1.10 eV."]}, "run_times": {"this_property": ["Our DFT code, r²SCAN single point with density of states (3 atoms, 13×13×13 k-mesh, 24×24×24 k-mesh for the density of states): 35 s on 4 vCPUs (Intel Xeon)."]}}